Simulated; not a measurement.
{"formula": "Ti3Cu4", "space_group": "I4/mmm", "property": "surface energy and work function", "of": {"face": "(1 1 0)", "termination": "Ti3Cu4, with Ti3Cu4 at 2.20 Å beneath it as cut"}, "method": {"name": "r²SCAN on a slab", "program": "dft", "known_error": "In our r²SCAN tests on four faces of Fe and Ni, work functions were 0.25 to 1.0 eV too low, and Fe's mean surface energy matched measurement; other magnets' are untested."}, "notes": ["The slab was started in the crystal's magnetic order, and no other was tried at the face.", "The surface stress is rough: in our test on one face of a metal, it went from 0.8 to 1.9 N/m with the mesh and the thickness.", "The moments are sizes, for each element's outermost atoms, however deep those lie. Each is within a sphere whose radius is about 0.4 of its atom's shortest bond, so a change in that bond at the face changes the value by that alone.", "The cut breaks 18.4 Ti–Cu (2.61 to 2.63 Å), 18.4 Ti–Ti (2.78 to 3.11 Å) and 9.2 Cu–Cu (2.54 Å) bonds per nm², for the two new faces together.", "The slab is bare and stoichiometric. A learned potential (PET-OMat) chose its cut and starting positions, from which r²SCAN relaxed it. A reconstruction may have been missed, and no other thickness was tried.", "The remaining notes are on the crystal's structure and ground state.", "r²SCAN can give a metal moments that are too large, or that the real one lacks, and can choose the wrong order."], "caution": "The crystal's structure or ground state is in some doubt; see the notes after the results.", "values": {"surface_energy_J_per_m2": 1.96, "work_function_eV": 4.51, "tensile_surface_stress_averaged_over_directions_N_per_m": 2.1, "outer_atoms_move_out_from_slab_middle_A": {"Ti": {"least": -0.1, "greatest": 0.08}, "Cu": -0.05}, "moment_within_spheres_of_topmost_atoms_μB": {"Ti": 0.25}, "their_moment_within_spheres_in_the_crystal_μB": {"Ti": {"least": 0.01, "greatest": 0.38}}}, "structure": {"cell": {"a": 3.113, "c": 19.793}, "sites": [["Ti", "2a", 0, 0, 0], ["Ti", "4e", 0, 0, 0.293], ["Cu", "4e", 0, 0, 0.1342], ["Cu", "4e", 0, 0, 0.4295]], "relaxed_in": "r²SCAN", "starting_structure": "a measured one from the Crystallography Open Database", "slab": {"atoms": 70, "thickness_A": 11.0, "surface_cell": {"a": 4.4, "b": 19.79, "gamma": 90.0}}}, "ground_state": {"method": "r²SCAN", "program": "dft", "energy_above_hull_meV_per_atom": 0, "magnetic_order": "antiferromagnetic", "kind_of_order_is_decided_in_this_method": false}, "notes_on_the_results": {"notes": ["The remaining notes are on the crystal's structure and ground state.", "The magnetic order is undecided, since the lowest states are too close to rank with confidence."]}, "run_times": {"this_property": ["The learned potential PET-OMat, first guess at the structure, which DFT may not use (14 atoms): 7 s on 4 vCPUs (Intel Xeon).", "The learned potential PET-OMat, screening and relaxations of candidate slabs, 3 runs (at most 96 atoms): from 31 s (1 face) to 1.7 min (11 faces) on 16 vCPUs, summing to 2.9 min.", "r²SCAN relaxation in a fixed cell, 4 runs (spin-polarised, cell with vacuum): from 1.7 min (14 atoms, 144 k-points, 4 steps) to 1.7 h (56 atoms, 24 k-points, 5 steps) on 16 vCPUs (AMD EPYC), summing to 3.7 h.", "r²SCAN single point (70 atoms, 39 k-points, spin-polarised, cell with vacuum): 11 min on 32 vCPUs (AMD EPYC).", "r²SCAN single point, 6 runs (spin-polarised): from 55 s (14 atoms, 324 k-points, cell with vacuum) to 4.3 h (56 atoms, 54 k-points, cell with vacuum) on 16 vCPUs (AMD EPYC), summing to 5.3 h.", "Together these used 151 vCPU-hours.", "These runs were for 4 cuts of its faces together."]}}